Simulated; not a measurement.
{"formula": "Ca3Ti2O7", "space_group": "Cmc2_1", "property": "core-level shift in X-ray photoemission", "of": {"line": "O 1s", "reference": "IrO₂, in space group 136"}, "method": {"name": "r²SCAN without spin–orbit coupling, with a core electron taken out of one atom in a supercell of 144 atoms, and the valence electrons relaxed (ΔSCF). Our own script subtracts the reference crystal's result", "program": "VASP 6.6.1, with our DFT code and pydefect 0.10.1 for a charged supercell's images", "known_error": "In our tests on 16 lines of oxides with a gap, 11 shifts were 0.4 to 1.5 eV above the measured ones, by 1.1 on average, and the others, which were Ti's and those of the narrow-gap Bi₂O₂Se, were up to 0.8 below them."}, "notes": ["The hole leaves the supercell charged. The screening part includes a correction of +0.35 eV for its periodic images, with the electrons' permittivity of 4.8 to 4.9 that our DFT code gives in r²SCAN.", "Counted from the valence band's top, as the known error's measurements of such crystals are too, a shift tells as much of that top as of the atom's charge. Counted from the Fermi level, as most spectra are, the line would lie higher by up to that top's real distance from the conduction band. The top is r²SCAN's, whose error differs between kinds of state, so a small shift between two crystals with unlike tops may be the functional's.", "The sites of O are numbered as the structure lists them, and a value without a site is the mean over its atoms.", "A positive shift is a higher binding energy than the reference's. The initial-state part is from the level's depth in the ground state, and the screening part is positive where the hole is screened less well than in the reference. Satellites, vibrations and surfaces are left out.", "The level's depth is from the crystal's own cell, and the screening part from two runs of the supercell with the same settings, with the hole and without. There the hole's atom is a species of its own, and the others may have softer PAW files.", "The reference was calculated at its measured structure.", "The remaining notes are on the crystal's structure and ground state.", "The gap in r²SCAN is typically 20 to 30% too narrow, by our tests."], "values": {"binding_energy_from_the_valence_band_top_eV": 527.47, "binding_energy_shift_eV": -2.53, "initial_state_part_eV": -3.83, "screening_part_eV": 1.3, "binding_energy_from_the_valence_band_top_by_site_eV": {"O1": 527.27, "O2": 527.61, "O3": 527.62, "O4": 527.28}, "binding_energy_shift_by_site_eV": {"O1": -2.73, "O2": -2.39, "O3": -2.38, "O4": -2.72}, "initial_state_part_by_site_eV": {"O1": -3.97, "O2": -3.7, "O3": -3.69, "O4": -4.02}, "screening_part_by_site_eV": {"O1": 1.24, "O2": 1.31, "O3": 1.32, "O4": 1.3}, "counted_from": "the valence band's top", "reference_counted_from": "the Fermi level"}, "structure": {"cell": {"a": 19.387, "b": 5.406, "c": 5.451}, "sites": [["Ca", "4a", 0, 0.2463, 0], ["Ca", "8b", 0.1876, 0.2415, 0.076], ["Ti", "8b", 0.0996, 0.2499, 0.5438], ["O", "4a", 0, 0.3214, 0.5517], ["O", "8b", 0.0843, 0.0388, 0.2446], ["O", "8b", 0.1121, 0.4601, 0.8241], ["O", "8b", 0.1976, 0.1862, 0.5164]], "relaxed_in": "r²SCAN", "starting_structure": "a calculated one from the Materials Project"}, "ground_state": {"method": "r²SCAN", "program": "our DFT code", "energy_above_hull_meV_per_atom": 11, "magnetic_order": "none"}, "run_times": {"this_property": ["Our DFT code, r²SCAN DFPT permittivity and Born charges with their ground state (24 atoms, 72 k-points): 2.2 min on 16 vCPUs (AMD EPYC).", "pydefect, image-charge correction: 2 s on 4 vCPUs (AMD EPYC).", "Its runs, timed or not, include those on its reference."]}}